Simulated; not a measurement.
{"formula": "Ba6Bi3O", "space_group": "Cmc2_1", "property": "surface energy and work function", "of": {"face": "(0 1 0)", "termination": "2 Ba, with Ba at 0.74 Å beneath it as cut"}, "method": {"name": "r²SCAN+rVV10 on a slab", "program": "dft", "known_error": "In our r²SCAN tests on four faces of Fe and Ni, work functions were 0.25 to 1.0 eV too low, and Fe's mean surface energy matched measurement; other magnets' are untested."}, "notes": ["The slab was started in the crystal's magnetic order, and no other was tried at the face.", "The surface stress is rough: in our test on one face of a metal, it went from 0.8 to 1.9 N/m with the mesh and the thickness.", "The cut isn't flat, but goes round some atoms.", "The cut breaks 9.2 Ba–Bi (3.54 to 3.63 Å) and 3.7 Ba–Ba (4.36 Å) bonds per nm², for the two new faces together.", "The slab is bare and stoichiometric. A learned potential (PET-OMat) chose its cut and starting positions, from which r²SCAN+rVV10 relaxed it, with its middle held. A reconstruction may have been missed, and no other thickness was tried.", "The values leave out spin–orbit coupling.", "The remaining notes are on the crystal's structure and ground state.", "r²SCAN+rVV10 can give a metal moments that are too large, or that the real one lacks, and can choose the wrong order."], "caution": "The crystal's structure or ground state is in some doubt; see the notes after the results.", "values": {"surface_energy_J_per_m2": 0.63, "work_function_eV": 2.57, "tensile_surface_stress_averaged_over_directions_N_per_m": 0.0, "outer_atoms_move_out_from_slab_middle_A": {"Ba": -0.25}}, "structure": {"cell": {"a": 13.512, "b": 16.732, "c": 8.026}, "sites": [["Ba", "4a", 0, 0.0478, 0], ["Ba", "4a", 0, 0.2126, 0.4359], ["Ba", "8b", 0.1459, 0.2569, 0.9859], ["Ba", "8b", 0.1534, 0.4836, 0.4377], ["Bi", "4a", 0, 0.3767, 0.7173], ["Bi", "8b", 0.1783, 0.105, 0.6691], ["O", "4a", 0, 0.1859, 0.1195]], "relaxed_in": "r²SCAN+rVV10", "starting_structure": "a calculated one from the Alexandria database", "slab": {"atoms": 40, "thickness_A": 16.7, "surface_cell": {"a": 8.03, "b": 13.51, "gamma": 90.0}}}, "ground_state": {"method": "r²SCAN+rVV10", "program": "dft", "energy_above_hull_meV_per_atom": 120, "magnetic_order": "ferromagnetic", "kind_of_order_is_decided_in_this_method": false}, "notes_on_the_results": {"notes": ["Another cut of this face gives 0.59 J/m².", "The remaining notes are on the crystal's structure and ground state.", "The magnetic order is undecided, since a rougher run with opposed spins, which are slight within the atomic spheres, ended near or below parallel spins and wasn't followed up."]}, "run_times": {"this_property": ["The learned potential PET-OMat, first guess at the structure, which DFT may not use (20 atoms): 10 s on 4 vCPUs (AMD EPYC).", "The learned potential PET-OMat, screening and relaxations of candidate slabs, 3 runs (at most 96 atoms): from 32 s (1 face) to 4.7 min (13 faces) on 16 vCPUs, summing to 6.9 min.", "r²SCAN+rVV10 relaxation in a fixed cell, 2 runs (60 atoms, 8 k-points, spin-polarised, cell with vacuum, 6 steps): 10 to 16 min each on 32 vCPUs (AMD EPYC).", "r²SCAN+rVV10 relaxation in a fixed cell, 6 runs (spin-polarised, cell with vacuum): from 1.9 min (20 atoms, 20 k-points, 5 steps) to 3.7 min (40 atoms, 15 k-points, 6 steps) on 16 vCPUs (AMD EPYC), summing to 17 min.", "r²SCAN+rVV10 single point, 3 runs (60 atoms, 18 k-points, spin-polarised, cell with vacuum): 7.5 to 11 min each on 32 vCPUs (AMD EPYC), summing to 29 min.", "r²SCAN+rVV10 single point, 7 runs (spin-polarised): from 94 s (20 atoms, 42 k-points, cell with vacuum) to 5.7 min (20 atoms, 270 k-points) on 16 vCPUs (AMD EPYC), summing to 23 min.", "Together these used 42 vCPU-hours.", "These runs were for 6 cuts of its faces together."]}}